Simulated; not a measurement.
{"material": "HfC on GaAs(001)", "family": "semiconductors under one contact", "design": {"semiconductor": "GaAs", "face": "(001)", "contact": "HfC"}, "name": "HfC on GaAs(001)", "semiconductor": "GaAs", "semiconductor_face": "(001)", "contact": "HfC", "contact_structure": "rock salt", "contact_space_group": "Fm-3m", "spin": "none, so any magnetic order is left out", "terminating_element": null, "segregated_element": null, "method": "Periodic cells of alternating semiconductor and contact, each with two interfaces and its own orientation of the contact, which takes the strain. The learned potential PET-MAD chose each cell's endings and arrangement. Our DFT code then relaxed all but the semiconductor's middle in r²SCAN (PAW, 480 eV). A barrier joins r²SCAN's Fermi level to the bulk's HSE06 band edges through the electrostatic potential in that middle, with spin–orbit coupling in the valence edge. It and the interface energy are means of the cell's two interfaces. The interface energy is against the bulk semiconductor and the strained contact, whose strain energy is the learned potential's, at the chemical potentials given, which are in the middle of any range that is left free, and against the pure element for any added atoms. That with no reservoir has each cell at the potentials that favour it least, of those that the two crystals allow. A relaxation has settled once its forces are under 0.12 eV/Å and the next step promises under 0.03 eV, or once they are under 0.35 eV/Å and two steps have gained under 0.03 eV.", "check_against_measurements": {"summary": "The calculated electron barriers were compared with 84 published values, for cleanly laid metals and a few silicides on 16 semiconductors, and their difference between two semiconductors under one contact was 0.42 eV off (root mean square), or 0.38 eV without two partly finished cases. Diamond, SiC, GaN and ZnO were then set aside, as their barriers had been 0.6 to 1.2 eV off in separate checks of changing the contact, and on the other eleven it was 0.30 eV off, against 0.58 eV for predicting none, with barriers that were 0.16 eV too low on average, and nearly 0.4 eV on ZnS, ZnTe and CdTe. The difference between two contacts on one III–V crystal was worse than predicting none, and so was that between two nitrides or other such compounds on Si or Ge. On Ge, counting a later comparison, six of the seven contacts that were calculated under 0.35 eV measure 0.49 to 0.60. The ordered alloys, InAs, GaSb, AlSb, AlP, BP, BAs, BeTe, CdSe, the polar faces of CdS, compound contacts on any of these but Si and Ge, hole barriers, interface energies and the effect of changing the face are unchecked.", "properties": {"electron barrier": {"bar": "missed, with an error in a change of 0.42 eV, against a bar of 0.40 and 1.50 for predicting no change, once two partly finished cases are counted", "least_change_taken_as_resolved": "0.45 eV"}}, "failed": {"a barrier's change between two contacts on one III–V crystal": "an error in a change of 0.22 eV, against a bar of 0.40 and 0.17 for predicting no change", "a barrier's change between two nitrides or other such compounds on Si or Ge": "an error in a change of 0.36 eV, against a bar of 0.40 and 0.26 for predicting no change"}}, "notes": ["arsenic's chemical potential is against its layers as r²SCAN relaxed them, which lie much further apart than in grey arsenic", "every interface is clean and at 0 K; the search lets the outer 3 to 4 Å of each crystal mix, which for a reactive metal can take up most or all of the contact, as that may be only 11 Å thick", "the search is short and can miss the lowest arrangement, and the barriers have no image lowering or band bending", "the k-mesh is shifted to leave out the zone's centre, so states at a band's very edge aren't sampled; a negative barrier means that the Fermi level lies in the band, and its size is rough", "VASP supplied the band edges' small steps from the k-mesh to the true extrema, and the spin–orbit shift"], "caution": "Some of these results are doubtful; see the notes after them.", "electron_barrier_eV": 0.21, "hole_barrier_eV": 1.02, "hse06_band_gap_eV": 1.23, "interface_energy_J_per_m2": 0.82, "interface_energy_with_no_reservoir_J_per_m2": 1.94, "values_are": "means over the cells", "cells_without_a_result": 0, "barrier_standard_error_eV": 0.1, "barrier_standard_error_is": "from the 0.14 eV by which such a contact's cells usually scatter", "chemical_potentials_against_the_elements_eV": {"Ga": -0.45, "As": -0.45, "Hf": -1.14, "C": -1.14}, "cells": [{"contact_face": "(111)", "contact_strains_percent": [3.7, -0.2], "area_angstrom2": 48.2, "formula": "C25As24Ga23Hf30", "electron_barrier_eV": 0.18, "hole_barrier_eV": 1.04, "interface_energy_J_per_m2": 0.68, "k_mesh": [6, 4, 1], "largest_force_eV_per_angstrom": 0.076, "relaxation_settled": true, "thickest_mixed_layer_angstrom": 0.0, "contact_atoms": 55, "contact_atoms_over_3.6_angstrom_from_the_semiconductors": 41, "structure_from_the_learned_potential": {"lattice_angstrom": [[4.01, 4.01, 0.0], [-8.019, 4.01, 0.0], [4.523, -0.308, 36.768]], "species": ["Hf", "Hf", "Hf", "Hf", "Hf", "C", "C", "C", "C", "C", "Hf", "Hf", "Hf", "Hf", "Hf", "As", "As", "As", "Ga", "Ga", "Ga", "Ga", "As", "As", "As", "Ga", "Ga", "Ga", "As", "As", "As", "Ga", "Ga", "Ga", "As", "As", "As", "Ga", "Ga", "Ga", "As", "As", "As", "Ga", "Ga", "Ga", "As", "As", "As", "Ga", "Ga", "Ga", "As", "As", "As", "Ga", "Ga", "Ga", "Ga", "As", "As", "As", "Hf", "Hf", "Hf", "Hf", "Hf", "C", "C", "C", "C", "C", "Hf", "Hf", "Hf", "Hf", "Hf", "C", "C", "C", "C", "C", "Hf", "Hf", "Hf", "Hf", "Hf", "C", "C", "C", "C", "C", "Hf", "Hf", "Hf", "Hf", "Hf", "C", "C", "C", "C", "C"], "cartesian_positions_angstrom": [[0.34, 1.514, -13.064], [-4.461, 6.316, -13.056], [1.146, 4.726, -13.032], [-5.251, 3.121, -13.036], [-2.051, 3.931, -13.02], [3.006, 4.19, -11.626], [-5.776, 4.986, -11.633], [-2.572, 5.791, -11.58], [-0.182, 3.407, -11.576], [-3.392, 2.6, -11.558], [-7.13, 3.671, -10.533], [1.681, 2.831, -10.507], [-1.535, 2.048, -10.45], [-3.943, 4.452, -10.405], [-0.738, 5.281, -10.395], [-5.59, 3.255, -8.478], [-1.982, 3.872, -8.423], [1.677, 4.41, -8.386], [-4.384, 6.577, -8.21], [0.164, 1.326, -8.192], [-3.921, 3.988, -6.903], [-0.115, 4.103, -6.817], [-4.05, 6.118, -5.772], [0.039, 1.927, -5.762], [-4.008, 2.05, -5.511], [-2.005, 2.005, -4.253], [-2.005, 6.015, -4.253], [-6.015, 6.015, -4.253], [-2.005, 4.01, -2.835], [-6.015, 4.01, -2.835], [2.005, 4.01, -2.835], [0.0, 0.0, -1.418], [0.0, 4.01, -1.418], [-4.01, 4.01, -1.418], [0.0, 2.005, 0.0], [0.0, 6.015, 0.0], [-4.01, 6.015, 0.0], [-2.005, 6.015, 1.418], [2.005, 2.005, 1.418], [-2.005, 2.005, 1.418], [-6.015, 4.01, 2.835], [2.005, 4.01, 2.835], [-2.005, 4.01, 2.835], [0.0, 4.01, 4.253], [-4.01, 4.01, 4.253], [0.0, 0.0, 4.253], [0.004, 6.011, 5.697], [-4.063, 6.036, 5.675], [0.056, 1.984, 5.681], [-2.064, 6.082, 7.046], [-1.943, 1.918, 7.055], [-6.008, 6.011, 7.19], [-2.049, 4.001, 8.251], [2.061, 3.97, 8.641], [-6.106, 4.04, 8.644], [-0.147, 4.147, 9.632], [-3.938, 3.9, 9.703], [2.705, 3.824, 11.05], [-6.618, 4.421, 11.06], [-0.438, 2.372, 11.231], [-3.866, 1.982, 11.25], [-3.246, 5.546, 11.312], [-1.267, 4.722, 13.213], [-4.46, 3.923, 13.235], [-2.05, 1.517, 13.278], [1.178, 2.311, 13.333], [-3.672, 7.111, 13.352], [-2.602, 3.373, 14.385], [0.6, 4.173, 14.405], [-1.784, 6.559, 14.406], [-0.183, 0.981, 14.452], [-4.99, 5.756, 14.458], [-3.93, 2.033, 15.846], [-0.714, 2.846, 15.859], [-3.119, 5.234, 15.861], [-6.317, 4.444, 15.882], [2.497, 3.651, 15.89], [-4.463, 3.895, 17.125], [-1.257, 4.702, 17.123], [1.147, 2.298, 17.132], [-3.664, 7.106, 17.131], [-2.062, 1.497, 17.123], [-0.184, 0.964, 18.488], [-4.996, 5.773, 18.487], [-2.594, 3.362, 18.478], [0.614, 4.169, 18.483], [-1.792, 6.57, 18.48], [-6.342, 4.429, 19.798], [-3.134, 5.23, 19.796], [-0.728, 2.825, 19.797], [2.48, 3.627, 19.799], [-3.936, 2.023, 19.796], [-2.066, 1.486, 21.113], [1.143, 2.288, 21.117], [-4.477, 3.888, 21.107], [-1.269, 4.691, 21.106], [-3.673, 7.101, 21.114], [-0.2, 0.948, 22.471], [-5.013, 5.763, 22.472], [-2.603, 3.355, 22.463], [0.608, 4.153, 22.468], [-1.805, 6.563, 22.463]]}, "structure_relaxed_in_r2scan": {"lattice_angstrom": [[4.01, 4.01, 0.0], [-8.019, 4.01, 0.0], [4.534, -0.268, 36.722]], "species": ["Hf", "Hf", "Hf", "Hf", "Hf", "C", "C", "C", "C", "C", "Hf", "Hf", "Hf", "Hf", "Hf", "As", "As", "As", "Ga", "Ga", "Ga", "Ga", "As", "As", "As", "Ga", "Ga", "Ga", "As", "As", "As", "Ga", "Ga", "Ga", "As", "As", "As", "Ga", "Ga", "Ga", "As", "As", "As", "Ga", "Ga", "Ga", "As", "As", "As", "Ga", "Ga", "Ga", "As", "As", "As", "Ga", "Ga", "Ga", "Ga", "As", "As", "As", "Hf", "Hf", "Hf", "Hf", "Hf", "C", "C", "C", "C", "C", "Hf", "Hf", "Hf", "Hf", "Hf", "C", "C", "C", "C", "C", "Hf", "Hf", "Hf", "Hf", "Hf", "C", "C", "C", "C", "C", "Hf", "Hf", "Hf", "Hf", "Hf", "C", "C", "C", "C", "C"], "cartesian_positions_angstrom": [[0.355, 1.492, -13.041], [-4.441, 6.292, -13.028], [1.159, 4.703, -13.017], [-5.244, 3.095, -13.012], [-2.046, 3.906, -13.003], [3.016, 4.159, -11.59], [-5.762, 4.956, -11.595], [-2.561, 5.77, -11.558], [-0.158, 3.371, -11.556], [-3.37, 2.578, -11.549], [-7.103, 3.644, -10.474], [1.695, 2.807, -10.466], [-1.529, 2.029, -10.427], [-3.93, 4.418, -10.366], [-0.72, 5.248, -10.367], [-5.505, 3.118, -8.485], [-1.965, 3.813, -8.399], [1.603, 4.428, -8.393], [-4.391, 6.626, -8.216], [0.161, 1.278, -8.209], [-3.923, 4.004, -6.923], [-0.138, 4.137, -6.787], [-4.046, 6.117, -5.759], [0.024, 1.954, -5.759], [-4.009, 2.087, -5.49], [-2.005, 2.005, -4.253], [-2.005, 6.015, -4.253], [-6.015, 6.015, -4.253], [-2.005, 4.01, -2.835], [-6.015, 4.01, -2.835], [2.005, 4.01, -2.835], [0.0, 0.0, -1.418], [0.0, 4.01, -1.418], [-4.01, 4.01, -1.418], [0.0, 2.005, 0.0], [0.0, 6.015, 0.0], [-4.01, 6.015, 0.0], [-2.005, 6.015, 1.418], [2.005, 2.005, 1.418], [-2.005, 2.005, 1.418], [-6.015, 4.01, 2.835], [2.005, 4.01, 2.835], [-2.005, 4.01, 2.835], [0.0, 4.01, 4.253], [-4.01, 4.01, 4.253], [0.0, 0.0, 4.253], [-0.006, 6.011, 5.684], [-4.078, 6.038, 5.665], [0.053, 1.987, 5.672], [-2.076, 6.102, 7.038], [-1.951, 1.902, 7.051], [-6.019, 6.018, 7.209], [-2.073, 4.006, 8.212], [2.037, 3.989, 8.651], [-6.102, 4.035, 8.639], [-0.185, 4.172, 9.619], [-3.939, 3.904, 9.707], [2.731, 3.835, 11.075], [-6.659, 4.387, 11.068], [-0.453, 2.422, 11.229], [-3.825, 1.982, 11.234], [-3.14, 5.475, 11.325], [-1.254, 4.721, 13.196], [-4.44, 3.922, 13.202], [-2.051, 1.523, 13.263], [1.181, 2.31, 13.297], [-3.658, 7.096, 13.302], [-2.596, 3.365, 14.386], [0.623, 4.165, 14.396], [-1.78, 6.558, 14.394], [-0.166, 0.982, 14.422], [-4.978, 5.754, 14.43], [-3.924, 2.036, 15.84], [-0.712, 2.845, 15.856], [-3.112, 5.237, 15.845], [-6.312, 4.434, 15.863], [2.498, 3.644, 15.874], [-4.453, 3.897, 17.101], [-1.245, 4.702, 17.103], [1.159, 2.297, 17.111], [-3.652, 7.11, 17.11], [-2.049, 1.496, 17.103], [-0.172, 0.965, 18.473], [-4.986, 5.773, 18.473], [-2.583, 3.366, 18.466], [0.626, 4.171, 18.471], [-1.782, 6.572, 18.468], [-6.324, 4.435, 19.78], [-3.118, 5.235, 19.775], [-0.711, 2.83, 19.78], [2.495, 3.633, 19.784], [-3.922, 2.031, 19.776], [-2.047, 1.493, 21.091], [1.16, 2.299, 21.092], [-4.46, 3.895, 21.085], [-1.25, 4.698, 21.088], [-3.654, 7.11, 21.092], [-0.178, 0.958, 22.456], [-4.99, 5.772, 22.454], [-2.583, 3.366, 22.448], [0.63, 4.167, 22.454], [-1.785, 6.572, 22.448]]}}, {"contact_face": "(111)", "contact_strains_percent": [-0.2, -4.0], "area_angstrom2": 80.4, "formula": "C45As45Ga41Hf54", "electron_barrier_eV": 0.23, "hole_barrier_eV": 0.99, "interface_energy_J_per_m2": 0.97, "k_mesh": [6, 2, 1], "largest_force_eV_per_angstrom": 0.091, "relaxation_settled": true, "thickest_mixed_layer_angstrom": 0.0, "contact_atoms": 99, "contact_atoms_over_3.6_angstrom_from_the_semiconductors": 74, "structure_from_the_learned_potential": {"lattice_angstrom": [[4.01, 4.01, 0.0], [-12.029, 8.019, 0.0], [-0.684, -2.339, 40.11]], "species": ["Hf", "Hf", "Hf", "Hf", "Hf", "Hf", "Hf", "Hf", "Hf", "C", "C", "C", "C", "C", "C", "C", "C", "C", "Hf", "Hf", "Hf", "Hf", "Hf", "Hf", "Hf", "Hf", "Hf", "As", "As", "As", "As", "As", "Ga", "Ga", "Ga", "Ga", "Ga", "Ga", "As", "As", "As", "As", "As", "Ga", "Ga", "Ga", "Ga", "Ga", "As", "As", "As", "As", "As", "Ga", "Ga", "Ga", "Ga", "Ga", "As", "As", "As", "As", "As", "Ga", "Ga", "Ga", "Ga", "Ga", "As", "As", "As", "As", "As", "Ga", "Ga", "Ga", "Ga", "Ga", "As", "As", "As", "As", "As", "Ga", "Ga", "Ga", "Ga", "Ga", "As", "As", "As", "As", "As", "Ga", "Ga", "Ga", "Ga", "Ga", "As", "As", "As", "As", "As", "Ga", "Ga", "Ga", "Ga", "Ga", "As", "As", "As", "As", "As", "Hf", "Hf", "Hf", "Hf", "Hf", "Hf", "Hf", "Hf", "Hf", "C", "C", "C", "C", "C", "C", "C", "C", "C", "Hf", "Hf", "Hf", "Hf", "Hf", "Hf", "Hf", "Hf", "Hf", "C", "C", "C", "C", "C", "C", "C", "C", "C", "Hf", "Hf", "Hf", "Hf", "Hf", "Hf", "Hf", "Hf", "Hf", "C", "C", "C", "C", "C", "C", "C", "C", "C", "Hf", "Hf", "Hf", "Hf", "Hf", "Hf", "Hf", "Hf", "Hf", "C", "C", "C", "C", "C", "C", "C", "C", "C"], "cartesian_positions_angstrom": [[-2.113, 7.771, -16.003], [-2.993, 4.651, -15.994], [-5.232, 6.891, -15.986], [2.362, 3.344, -15.975], [-10.552, 8.239, -15.972], [-7.43, 9.136, -15.97], [0.129, 5.557, -15.972], [-0.752, 2.451, -15.968], [-8.335, 6.007, -15.967], [-3.47, 6.408, -14.601], [-4.332, 3.294, -14.558], [-7.864, 10.908, -14.539], [1.013, 2.018, -14.535], [-6.573, 5.556, -14.536], [1.912, 5.138, -14.512], [-8.76, 7.789, -14.504], [-5.656, 8.683, -14.497], [-1.211, 4.235, -14.499], [-4.78, 5.075, -13.416], [-9.207, 9.611, -13.377], [-0.291, 0.672, -13.362], [-3.866, 8.202, -13.356], [-1.692, 6.026, -13.346], [-2.525, 2.88, -13.323], [-7.014, 7.37, -13.317], [0.581, 3.807, -13.288], [-6.089, 10.473, -13.275], [-3.898, 6.288, -11.299], [-0.495, 2.427, -11.297], [-0.025, 5.948, -11.292], [-7.62, 9.26, -11.288], [-7.994, 5.847, -11.286], [2.58, 3.223, -11.075], [-10.659, 8.631, -11.056], [-5.93, 6.012, -9.913], [-2.01, 6.062, -9.824], [-5.869, 9.908, -9.718], [-2.214, 2.125, -9.66], [2.039, 3.925, -8.698], [-10.095, 8.07, -8.68], [-5.958, 4.048, -8.458], [-5.953, 7.914, -8.399], [-2.072, 4.118, -8.378], [3.988, 3.99, -7.196], [0.031, 3.937, -7.147], [-8.047, 8.06, -7.151], [-3.959, 8.024, -7.026], [-4.032, 4.034, -6.963], [0.004, 1.957, -5.711], [-8.04, 6.054, -5.694], [-8.033, 10.042, -5.713], [0.023, 5.96, -5.692], [-4.004, 6.039, -5.612], [-6.015, 10.024, -4.253], [-2.005, 6.015, -4.253], [-6.015, 6.015, -4.253], [2.005, 2.005, -4.253], [-2.005, 2.005, -4.253], [-10.024, 8.019, -2.835], [-6.015, 4.01, -2.835], [-6.015, 8.019, -2.835], [2.005, 4.01, -2.835], [-2.005, 4.01, -2.835], [-4.01, 8.019, -1.418], [0.0, 4.01, -1.418], [-4.01, 4.01, -1.418], [-8.019, 8.019, -1.418], [0.0, 0.0, -1.418], [-8.019, 6.015, 0.0], [0.0, 6.015, 0.0], [-4.01, 6.015, 0.0], [-8.019, 10.024, 0.0], [0.0, 2.005, 0.0], [-2.005, 6.015, 1.418], [2.005, 2.005, 1.418], [-2.005, 2.005, 1.418], [-6.015, 6.015, 1.418], [-6.015, 10.024, 1.418], [-2.005, 8.019, 2.835], [2.005, 4.01, 2.835], [-2.005, 4.01, 2.835], [-6.015, 8.019, 2.835], [-10.024, 8.019, 2.835], [0.0, 4.01, 4.253], [-8.019, 8.019, 4.253], [0.0, 0.0, 4.253], [-4.01, 4.01, 4.253], [-4.01, 8.019, 4.253], [0.008, 6.016, 5.691], [-8.019, 10.027, 5.678], [-0.021, 2.005, 5.679], [-4.016, 6.007, 5.678], [-8.01, 6.016, 5.675], [1.989, 2.021, 7.066], [-6.004, 10.034, 7.077], [-2.011, 6.016, 7.08], [-6.013, 6.0, 7.1], [-2.006, 2.003, 7.13], [-10.035, 8.043, 8.485], [-5.997, 8.024, 8.494], [-1.992, 4.035, 8.531], [-2.05, 7.999, 8.534], [1.993, 3.98, 8.547], [-8.021, 8.039, 9.841], [-4.029, 4.008, 9.871], [-8.006, 12.017, 9.909], [-0.005, 4.004, 9.974], [-4.051, 8.055, 9.978], [-7.972, 6.138, 11.363], [-4.169, 5.951, 11.366], [-0.124, 1.943, 11.369], [-7.748, 9.975, 11.37], [0.178, 6.086, 11.402], [-4.186, 4.059, 13.41], [-5.536, 9.424, 13.409], [-1.943, 1.823, 13.426], [-8.624, 8.508, 13.43], [-7.781, 11.675, 13.431], [-6.344, 6.25, 13.438], [-1.069, 4.966, 13.464], [1.206, 2.713, 13.485], [-3.289, 7.193, 13.495], [-9.978, 7.176, 14.589], [-6.852, 8.06, 14.593], [-2.403, 3.607, 14.606], [0.715, 4.512, 14.629], [-1.49, 6.723, 14.635], [-3.73, 8.988, 14.643], [-9.039, 10.287, 14.655], [-0.142, 1.416, 14.684], [-4.573, 5.847, 14.69], [-8.176, 6.733, 16.066], [-7.287, 9.853, 16.071], [0.288, 6.289, 16.078], [-0.603, 3.173, 16.082], [-5.057, 7.638, 16.081], [-10.396, 8.962, 16.085], [-5.941, 4.514, 16.088], [-2.83, 5.393, 16.093], [2.524, 4.07, 16.089], [1.193, 2.735, 17.386], [-7.717, 11.646, 17.384], [-1.033, 4.966, 17.392], [-1.928, 1.845, 17.388], [-3.266, 7.193, 17.387], [-4.155, 4.073, 17.39], [-5.49, 9.424, 17.382], [-6.385, 6.303, 17.382], [-8.606, 8.529, 17.383], [-2.367, 3.632, 18.763], [0.753, 4.524, 18.759], [-4.597, 5.865, 18.76], [-1.477, 6.753, 18.76], [-6.823, 8.092, 18.757], [-3.704, 8.984, 18.758], [-9.047, 10.318, 18.759], [-9.938, 7.199, 18.758], [-0.136, 1.406, 18.761], [-0.576, 3.191, 20.107], [2.544, 4.084, 20.107], [-2.809, 5.421, 20.106], [0.313, 6.311, 20.106], [-5.036, 7.653, 20.106], [-5.928, 4.533, 20.106], [-7.259, 9.88, 20.107], [-8.152, 6.762, 20.107], [-10.376, 8.987, 20.107], [-4.139, 4.093, 21.448], [-1.016, 4.982, 21.449], [-6.364, 6.327, 21.453], [-3.248, 7.215, 21.45], [-8.586, 8.556, 21.456], [-5.469, 9.447, 21.456], [1.217, 2.759, 21.455], [-7.693, 11.671, 21.456], [-1.904, 1.864, 21.451], [-2.351, 3.644, 22.82], [0.772, 4.535, 22.825], [-4.583, 5.88, 22.824], [-1.464, 6.766, 22.82], [-6.801, 8.113, 22.834], [-3.692, 9.001, 22.828], [-9.023, 10.343, 22.834], [-9.914, 7.225, 22.834], [-0.116, 1.424, 22.831]]}, "structure_relaxed_in_r2scan": {"lattice_angstrom": [[4.01, 4.01, 0.0], [-12.029, 8.019, 0.0], [-0.668, -2.326, 40.063]], "species": ["Hf", "Hf", "Hf", "Hf", "Hf", "Hf", "Hf", "Hf", "Hf", "C", "C", "C", "C", "C", "C", "C", "C", "C", "Hf", "Hf", "Hf", "Hf", "Hf", "Hf", "Hf", "Hf", "Hf", "As", "As", "As", "As", "As", "Ga", "Ga", "Ga", "Ga", "Ga", "Ga", "As", "As", "As", "As", "As", "Ga", "Ga", "Ga", "Ga", "Ga", "As", "As", "As", "As", "As", "Ga", "Ga", "Ga", "Ga", "Ga", "As", "As", "As", "As", "As", "Ga", "Ga", "Ga", "Ga", "Ga", "As", "As", "As", "As", "As", "Ga", "Ga", "Ga", "Ga", "Ga", "As", "As", "As", "As", "As", "Ga", "Ga", "Ga", "Ga", "Ga", "As", "As", "As", "As", "As", "Ga", "Ga", "Ga", "Ga", "Ga", "As", "As", "As", "As", "As", "Ga", "Ga", "Ga", "Ga", "Ga", "As", "As", "As", "As", "As", "Hf", "Hf", "Hf", "Hf", "Hf", "Hf", "Hf", "Hf", "Hf", "C", "C", "C", "C", "C", "C", "C", "C", "C", "Hf", "Hf", "Hf", "Hf", "Hf", "Hf", "Hf", "Hf", "Hf", "C", "C", "C", "C", "C", "C", "C", "C", "C", "Hf", "Hf", "Hf", "Hf", "Hf", "Hf", "Hf", "Hf", "Hf", "C", "C", "C", "C", "C", "C", "C", "C", "C", "Hf", "Hf", "Hf", "Hf", "Hf", "Hf", "Hf", "Hf", "Hf", "C", "C", "C", "C", "C", "C", "C", "C", "C"], "cartesian_positions_angstrom": [[-2.12, 7.767, -15.995], [-3.005, 4.65, -15.98], [-5.241, 6.884, -15.987], [2.343, 3.327, -15.963], [-10.577, 8.23, -15.964], [-7.458, 9.121, -15.964], [0.114, 5.544, -15.968], [-0.773, 2.433, -15.964], [-8.359, 6.004, -15.972], [-3.488, 6.389, -14.574], [-4.353, 3.291, -14.533], [-7.885, 10.896, -14.513], [0.996, 2.004, -14.519], [-6.589, 5.546, -14.524], [1.904, 5.136, -14.499], [-8.775, 7.784, -14.49], [-5.668, 8.688, -14.488], [-1.219, 4.231, -14.474], [-4.791, 5.078, -13.392], [-9.233, 9.591, -13.348], [-0.309, 0.66, -13.325], [-3.879, 8.206, -13.385], [-1.702, 6.031, -13.335], [-2.541, 2.863, -13.321], [-7.028, 7.352, -13.317], [0.565, 3.79, -13.278], [-6.129, 10.456, -13.263], [-3.884, 6.31, -11.282], [-0.525, 2.495, -11.279], [-0.031, 5.992, -11.258], [-7.567, 9.178, -11.296], [-7.958, 5.794, -11.268], [2.61, 3.246, -11.085], [-10.669, 8.68, -11.061], [-5.91, 6.002, -9.928], [-2.001, 6.072, -9.818], [-5.85, 9.903, -9.732], [-2.224, 2.135, -9.643], [2.044, 3.929, -8.689], [-10.079, 8.065, -8.672], [-5.951, 4.05, -8.436], [-5.945, 7.915, -8.394], [-2.065, 4.132, -8.354], [4.002, 4.001, -7.198], [0.047, 3.947, -7.148], [-8.047, 8.068, -7.158], [-3.955, 8.025, -7.024], [-4.026, 4.037, -6.953], [0.006, 1.967, -5.698], [-8.034, 6.062, -5.684], [-8.027, 10.049, -5.702], [0.021, 5.964, -5.675], [-4.004, 6.043, -5.6], [-6.015, 10.024, -4.253], [-2.005, 6.015, -4.253], [-6.015, 6.015, -4.253], [2.005, 2.005, -4.253], [-2.005, 2.005, -4.253], [-10.024, 8.019, -2.835], [-6.015, 4.01, -2.835], [-6.015, 8.019, -2.835], [2.005, 4.01, -2.835], [-2.005, 4.01, -2.835], [-4.01, 8.019, -1.418], [0.0, 4.01, -1.418], [-4.01, 4.01, -1.418], [-8.019, 8.019, -1.418], [0.0, 0.0, -1.418], [-8.019, 6.015, 0.0], [0.0, 6.015, 0.0], [-4.01, 6.015, 0.0], [-8.019, 10.024, 0.0], [0.0, 2.005, 0.0], [-2.005, 6.015, 1.418], [2.005, 2.005, 1.418], [-2.005, 2.005, 1.418], [-6.015, 6.015, 1.418], [-6.015, 10.024, 1.418], [-2.005, 8.019, 2.835], [2.005, 4.01, 2.835], [-2.005, 4.01, 2.835], [-6.015, 8.019, 2.835], [-10.024, 8.019, 2.835], [0.0, 4.01, 4.253], [-8.019, 8.019, 4.253], [0.0, 0.0, 4.253], [-4.01, 4.01, 4.253], [-4.01, 8.019, 4.253], [0.013, 6.015, 5.686], [-8.016, 10.026, 5.672], [-0.02, 2.005, 5.67], [-4.012, 6.007, 5.671], [-8.006, 6.015, 5.668], [1.988, 2.014, 7.064], [-5.999, 10.026, 7.08], [-2.005, 6.006, 7.084], [-6.007, 5.998, 7.106], [-1.999, 2.003, 7.142], [-10.028, 8.038, 8.472], [-5.976, 8.023, 8.5], [-1.968, 4.033, 8.546], [-2.033, 7.991, 8.521], [2.007, 3.973, 8.54], [-8.008, 8.039, 9.839], [-4.015, 4.014, 9.877], [-7.991, 11.994, 9.92], [0.039, 3.982, 10.017], [-4.014, 8.037, 10.006], [-8.0, 6.139, 11.339], [-4.295, 5.948, 11.355], [-0.172, 1.912, 11.357], [-7.757, 9.964, 11.354], [0.159, 6.099, 11.388], [-4.207, 4.072, 13.42], [-5.513, 9.41, 13.436], [-1.944, 1.81, 13.46], [-8.623, 8.528, 13.448], [-7.797, 11.673, 13.43], [-6.355, 6.252, 13.455], [-1.05, 4.963, 13.481], [1.188, 2.702, 13.487], [-3.306, 7.181, 13.488], [-9.983, 7.166, 14.562], [-6.87, 8.06, 14.58], [-2.416, 3.606, 14.575], [0.711, 4.515, 14.623], [-1.491, 6.718, 14.619], [-3.717, 8.995, 14.634], [-9.043, 10.302, 14.647], [-0.131, 1.421, 14.673], [-4.566, 5.863, 14.677], [-8.174, 6.743, 16.08], [-7.281, 9.86, 16.079], [0.291, 6.298, 16.091], [-0.6, 3.172, 16.098], [-5.052, 7.633, 16.093], [-10.404, 8.971, 16.094], [-5.948, 4.518, 16.091], [-2.833, 5.401, 16.096], [2.524, 4.067, 16.095], [1.192, 2.74, 17.384], [-7.715, 11.647, 17.375], [-1.035, 4.969, 17.384], [-1.931, 1.85, 17.378], [-3.264, 7.198, 17.382], [-4.154, 4.075, 17.379], [-5.491, 9.424, 17.375], [-6.389, 6.308, 17.374], [-8.611, 8.533, 17.376], [-2.366, 3.638, 18.753], [0.752, 4.527, 18.752], [-4.6, 5.864, 18.753], [-1.478, 6.755, 18.749], [-6.823, 8.097, 18.75], [-3.707, 8.984, 18.749], [-9.05, 10.316, 18.752], [-9.938, 7.202, 18.749], [-0.142, 1.405, 18.759], [-0.579, 3.196, 20.092], [2.542, 4.09, 20.096], [-2.81, 5.424, 20.09], [0.312, 6.316, 20.089], [-5.036, 7.656, 20.091], [-5.926, 4.539, 20.093], [-7.263, 9.881, 20.092], [-8.152, 6.764, 20.091], [-10.381, 8.99, 20.095], [-4.135, 4.099, 21.418], [-1.014, 4.988, 21.423], [-6.364, 6.329, 21.423], [-3.245, 7.22, 21.422], [-8.589, 8.557, 21.432], [-5.472, 9.45, 21.428], [1.215, 2.761, 21.43], [-7.694, 11.673, 21.431], [-1.906, 1.868, 21.428], [-2.352, 3.652, 22.799], [0.767, 4.542, 22.804], [-4.581, 5.887, 22.8], [-1.464, 6.77, 22.794], [-6.805, 8.117, 22.814], [-3.691, 9.005, 22.804], [-9.028, 10.347, 22.809], [-9.918, 7.226, 22.806], [-0.116, 1.429, 22.812]]}}], "notes_on_the_results": {"notes": ["in cell 2 the two interfaces together are rich in the semiconductor's anions, as the search could choose among a face's endings and add atoms; a real contact with fewer to draw on could have another barrier", "at electron barriers under 0.23 eV the Fermi level is inside r²SCAN's own conduction band, whose electrons may hold the barrier up", "the search could add or remove atoms at the chemical potentials given, as if from a reservoir, and the interface energy includes what that gained; had the two crystals been their only source, with pure elements left over, the same cells would give 1.94 J/m², or less if those elements reacted in turn", "the calculated gap is 0.2 to 0.4 eV narrower than the measured one"]}, "run_times": ["structure search with the learned potential PET-MAD, 3 runs (102 to 185 atoms): 444 to 812 s each on 16 vCPUs (AMD EPYC).", "r²SCAN relaxation in our DFT code, 2 runs (102 to 185 atoms): 193 to 433 s each on 16 vCPUs (AMD EPYC).", "r²SCAN single point in our DFT code (102 atoms): 1,308 s on 16 vCPUs (Intel Xeon).", "r²SCAN single point in our DFT code (185 atoms): 369 s on 60 vCPUs (AMD EPYC)."]}